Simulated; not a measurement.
{"formula": "Pd2PtSn", "space_group": "F-43m", "property": "band gap", "method": {"name": "HSE06, without phonons or spin–orbit coupling", "program": "dft", "known_error": "In our tests HSE06 closed several narrow gaps, of up to 0.3 eV, and an optical one of 0.75 eV. A zero can also be false where the real crystal has a lower symmetry."}, "structure": {"cell": {"a": 6.377}, "sites": [["Pd", "4a", 0, 0, 0], ["Pd", "4c", 0.25, 0.25, 0.25], ["Pt", "4b", 0.5, 0.5, 0.5], ["Sn", "4d", 0.75, 0.75, 0.75]], "relaxed_in": "r²SCAN", "starting_structure": "a calculated one from the Alexandria database"}, "values": {"band_gap_eV": 0.0, "band_gap_with_spin_orbit_eV": null}, "ground_state": {"method": "r²SCAN", "program": "dft", "energy_above_hull_meV_per_atom": 63, "band_gap_eV": 0.0, "band_gap_with_spin_orbit_eV": 0.0, "magnetic_order": "none"}, "notes_on_the_results": {"notes": ["HSE06 with spin–orbit coupling wasn't run, since so plain a metal would have no gap with it either.", "The remaining notes are on the crystal's structure and ground state.", "The crystal lies 63 meV per atom above another structure of this formula, one from Alexandria in space group P4/mmm."]}, "run_times": {"this_property": ["HSE06 single point with band energies (4 atoms, 6×6×6 k-mesh, bands at 4 k-points): 16 s on 16 vCPUs (Intel Xeon)."]}}